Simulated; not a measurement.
{"formula": "Y6ZnTe3S2", "space_group": "C2/m", "property": "plasma frequency and Fermi velocity", "method": {"name": "r²SCAN+rVV10", "program": "The DFT code and BoltzTraP2 26.3.1", "known_error": "In our tests on 28 metals, its plasma frequencies missed the measured ones by 13% in the median and were mostly too high, most of all in the magnets Fe and FeSn, at 1.7 and 2.6 times the measured."}, "notes": ["BoltzTraP2 interpolated the bands from 205 irreducible k-points. The sums over the Fermi surface are at 300 K, without spin–orbit coupling. The plasma frequency is Drude's, unscreened. All electrons are taken to have one mean free path λ, which isn't calculated. Correlations that make electrons heavier are left out."], "values": {"plasma_frequency_eV": 2.95, "rms_fermi_velocity_1e5_m_per_s": 4.88, "resistivity_times_mean_free_path_1e-16_ohm_m2": 28.5, "lowest_plasma_frequency_eV": 2.1, "highest_plasma_frequency_eV": 3.37, "resistivity_times_mean_free_path_along_best_axis_1e-16_ohm_m2": 21.9, "resistivity_times_mean_free_path_along_worst_axis_1e-16_ohm_m2": 53.9}, "structure": {"cell": {"a": 7.132, "b": 12.34, "c": 7.376, "beta": 108.71}, "sites": [["Y", "4i", 0.2594, 0, 0.7842], ["Y", "8j", 0.2374, 0.1656, 0.216], ["Zn", "2a", 0, 0, 0], ["Te", "2d", 0, 0.5, 0.5], ["Te", "4h", 0, 0.1681, 0.5], ["S", "4g", 0, 0.3339, 0]], "relaxed_in": "r²SCAN+rVV10", "starting_structure": "a calculated one from the Alexandria database"}, "ground_state": {"method": "r²SCAN+rVV10", "program": "dft", "energy_above_hull_meV_per_atom": 20, "magnetic_order": "none"}, "notes_on_the_results": {"notes": ["The plasma frequency is 3.37 eV along b, 3.22 at 4° from a and 2.10 at 4° from the normal to the ab plane, with a root mean square of 2.95. On their own k-mesh, these sums have 0.36 states per eV and atom at the Fermi level.", "The resistivity times λ is 21.9 × 10⁻¹⁶ Ω m² along b, 24.3 at 5° from a and 53.9 at 5° from the normal to the ab plane, with a harmonic mean of 28.5."]}, "run_times": {"this_property": ["r²SCAN+rVV10 single point with band energies, 3 runs (12 atoms, 160 k-points): from 13 s (bands at 84 k-points) to 35 s (bands at 320 k-points) on 16 vCPUs (AMD EPYC), summing to 72 s.", "BoltzTraP2, band interpolation and Boltzmann transport, 2 runs (12 atoms, 4 bands): 3 s (84 irreducible k-points) and 3 s (205 irreducible k-points) on 4 vCPUs (AMD EPYC).", "Together these used 20 vCPU-minutes."]}}